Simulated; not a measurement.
{"formula": "UAs2", "space_group": "P2_1/m", "property": "relaxed structure and ground state", "method": {"name": "r²SCAN0", "program": "dft", "in_general": "The crystal is relaxed with density functional theory in a plane-wave PAW code, using r²SCAN0, a hybrid of r²SCAN with a quarter of exact exchange, with spin. DFT starts from a learned potential's guess (PET-MAD or PET-OMat) where that lies near the starting structure, and from the starting structure too where the guess goes far. A few collinear magnetic orders are tried wherever a moment survives, and the relaxation keeps the starting symmetry unless such an order lowers it. All this is at 0 K, for perfectly ordered crystals, without zero-point energy, spin–orbit coupling, a Hubbard U or long-range dispersion forces. Here r²SCAN relaxes each crystal first and searches its magnetic orders. r²SCAN0 then relaxes it again on a coarser k-mesh, and its energy is corrected to the usual mesh by the change that r²SCAN shows between the two. In HSE06, where we tested it, that leaves an error of about 2 meV per atom in an insulator, and up to 20 in a metal. Where both functionals give a crystal no moments and a gap of over 0.15 eV, and r²SCAN shows that the coarser mesh displaces its structure, that is corrected in the same way.", "caveats": ["Elemental U has several states of the f electrons in r²SCAN0, and we haven't checked that the lowest is found. So a formation energy is less sure than usual.", "The moments on uranium are the spins alone, without the orbital moment, which opposes the spin and is usually as large or larger. The real moments on uranium, and their order, may be quite different, and in many such metals they vanish."]}, "notes": ["The moments on uranium are the spins alone, without the orbital moment, which opposes the spin and is usually as large or larger. The real moments on uranium, and their order, may be quite different, and in many such metals they vanish.", "Uranium has no stable isotope, so this crystal is radioactive.", "r²SCAN0 began from r²SCAN's result, and ran on a coarser k-mesh. Its energy is corrected to the usual mesh by the change that r²SCAN shows between the two, which in a metal leaves it uncertain by 5 to 20 meV per atom.", "Elemental U has several states of the f electrons in r²SCAN0, and we haven't checked that the lowest is found. So a formation energy is less sure than usual."], "caution": "Some of these results are doubtful; see the notes after them.", "values": {"volume_Å3_per_atom": 22.48, "density_g_per_cm3": 9.55, "formation_energy_eV_per_atom": -1.34, "band_gap_eV": 0.0, "magnetic_order": "antiferromagnetic", "net_spin_moment_μB_per_formula_unit": 0.0, "largest_atomic_spin_moment_μB": 2.03}, "structure": {"cell": {"a": 4.04, "b": 3.919, "c": 8.521, "beta": 91.3}, "sites": [["U", "2e", 0.2382, 0.25, 0.2869], ["As", "2e", 0.2534, 0.25, 0.6347], ["As", "2e", 0.7023, 0.25, 0.0013]], "relaxed_in": "r²SCAN0", "starting_structure": "a measured one from the Crystallography Open Database", "before_relaxation": {"space_group": "P4/nmm", "origin_choice": 2, "cell": {"a": 3.954, "c": 8.116}, "sites": [["U", "2c", 0.25, 0.25, 0.2827], ["As", "2a", 0.75, 0.25, 0], ["As", "2c", 0.25, 0.25, 0.641]]}}, "measured": ["Measured at an unlisted temperature, in space group P4/nmm: a = 3.954 Å and c = 8.116 Å (Journal de Physique (Paris) 26, 561, 1965; COD 1541347). The relaxed volume is 6.3% larger. The relaxed crystal is less symmetric than the measured one: its cell's shape differs by strains of up to 3.2%, and its atoms are displaced by up to 0.19 Å."], "notes_on_the_results": {"notes": ["Relaxed UAs₂: space group P2_1/m, 6 atoms in the primitive cell, 22.48 Å³ per atom, 9.55 g/cm³", "The crystal began in space group P4/nmm with 6 atoms in the primitive cell, and lost some of that symmetry.", "Neighbours: U has 9 As at 2.88 to 3.22 Å. As1 has 5 U (2 at 2.88, 2 at 2.91 and 1 at 2.96 Å). As2 has 2 As at 2.55 Å (100° apart) and 4 U (1 at 3.11, 2 at 3.16 and 1 at 3.22 Å). The shortest U–U distance is 3.92 Å.", "Formation energy: −1.340 eV per atom, from α-U (space group Cmcm) and grey As (space group R-3m).", "Magnetism: antiferromagnetic, with no net moment. Spins are parallel out to 3.92 Å, and opposed in all of the U–U pairs at 4.04 Å and in half at 4.59 Å. The spins form (100) layers 1.9 to 2.1 Å apart, two up and two down. The moments within atomic spheres, whose radii are about 0.4 of each atom's shortest bond and so grow with it, are U ±2.03, As2 ±0.03 μB. This order is the lowest that a search in r²SCAN found from seven collinear starts. In r²SCAN itself, the best order with opposed spins lies 52 meV per U below parallel spins.", "A second start, with a U on the open shells, didn't converge in at least one of the states that were compared. So a lower state may have been missed, which can lie 0.2 eV per atom below this one.", "r²SCAN had relaxed the crystal to 21.90 Å³ per atom.", "Band gap (r²SCAN0): none, so it is a metal. The run keeps the crystal's symmetry, so it would miss a gap that needs orbitals or charges to order."]}, "run_times": {"this_calculation": ["r²SCAN single point, 13 runs: from 16 s (6 atoms, 64 k-points, spin-polarised) to 4.6 min (12 atoms, 64 k-points, spin-polarised) on 4 vCPUs, summing to 16 min.", "r²SCAN single point, 8 runs (12 atoms, spin-polarised): from 26 s to 4.9 min (both of those: 192 k-points, light settings) on 16 vCPUs, summing to 14 min.", "r²SCAN relaxation, 4 runs (spin-polarised): from 48 s (6 atoms, 294 k-points, 8 steps) to 26 min (12 atoms, 168 k-points, 12 steps) on 16 vCPUs (AMD EPYC), summing to 35 min.", "r²SCAN relaxation, with its SCF unconverged (12 atoms, 168 k-points, spin-polarised): 2.5 min on 16 vCPUs (AMD EPYC).", "r²SCAN0 single point, 3 runs (12 atoms, 64 k-points, spin-polarised): 16 to 44 min each on 16 vCPUs (AMD EPYC), summing to 84 min.", "PBEsol+U single point, 4 runs (12 atoms, 12 k-points, spin-polarised): 14 to 33 s each on 4 vCPUs (AMD EPYC), summing to 91 s.", "PBEsol+U search for the lowest filling of the orbitals, 2 runs (12 atoms, 12 k-points, spin-polarised, light settings): 66 s to 7.1 min each on 4 vCPUs (AMD EPYC).", "r²SCAN0 single point, with its SCF unconverged, 2 runs (12 atoms, 64 k-points, spin-polarised): 5.4 to 11 min each on 16 vCPUs.", "r²SCAN0 relaxation, 2 runs (12 atoms, 64 k-points, spin-polarised): 38 min (6 steps) and 4.3 h (10 steps) on 16 vCPUs (AMD EPYC).", "Together these used 121 vCPU-hours."]}}